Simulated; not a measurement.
{"formula": "C12N2Br2F8", "space_group": "P2_1/c", "property": "refractive index and optical absorption", "method": {"name": "r²SCAN+rVV10 by independent particles, moved to HSE06's gap, without excitons, local fields, phonons or spin–orbit coupling", "program": "dft", "known_error": "In our tests on three crystals of molecules or rare-gas atoms the refractive index was 6 to 9% too high, partly because their relaxed cells are denser than the measured ones."}, "notes": ["Local fields, which are strong in a molecule or a molecular ion, would lower the index most along its bonds, and can halve the birefringence.", "The onsets rest on HSE06's gap, which is too narrow in such crystals, and leave out excitons, which lower a real edge and so take back much of that error, or reverse it. In our two tests, that gap lay 0.3 and 0.4 eV above the measured edge of absorption.", "The remaining notes are on the crystal's structure and ground state.", "In a crystal of molecules, the gap in r²SCAN+rVV10 was typically 35 to 45% narrower than by G₀W₀ in our tests."], "values": {"refractive_index_at_long_wavelengths": 1.9, "electronic_permittivity": 3.74, "refractive_index_at_589_nm": 2.06, "refractive_index_at_589_nm_by_polarisation": {"at 24° from a": 1.48, "along b": 1.9, "at 41° from c": 2.79}, "birefringence_at_long_wavelengths": 0.924, "birefringence_at_589_nm": 1.311, "abbe_number": 5.1, "onset_of_direct_absorption_at_1_per_μm_eV": 2.91, "onset_above_band_gap_eV": 0.08, "onset_of_direct_absorption_at_10_per_μm_eV": 3.09, "direct_absorption_at_589_nm_per_μm": 0, "efficiency_of_an_ideal_solar_cell_0.5_μm_thick_by_direct_absorption_percent": 5.0}, "structure": {"cell": {"a": 10.051, "b": 7.543, "c": 8.601, "beta": 106.94}, "sites": [["C", "4e", 0.1179, 0.0269, 0.1944], ["C", "4e", 0.1593, 0.64, 0.7655], ["C", "4e", 0.1751, 0.176, 0.2882], ["C", "4e", 0.2513, 0.6544, 0.9198], ["C", "4e", 0.2686, 0.1611, 0.4409], ["C", "4e", 0.3081, 0.5046, 0.0088], ["N", "4e", 0.0271, 0.0663, 0.0428], ["Br", "4e", 0.4369, 0.5265, 0.2132], ["F", "4e", 0.1117, 0.7104, 0.188], ["F", "4e", 0.1389, 0.1625, 0.7295], ["F", "4e", 0.286, 0.6848, 0.4826], ["F", "4e", 0.3209, 0.192, 0.0219]], "relaxed_in": "r²SCAN+rVV10", "starting_structure": "a measured one from the Crystallography Open Database"}, "ground_state": {"method": "r²SCAN+rVV10", "program": "dft", "energy_above_hull_meV_per_atom": 355, "magnetic_order": "none"}, "notes_on_the_results": {"notes": ["Every transition is moved up by 0.85 eV, which makes the least direct gap 2.90 eV, as in HSE06. The band gap in HSE06 is 2.83 eV, and without phonons nothing is absorbed between the two.", "The transition across r²SCAN+rVV10's least direct gap, at Γ, is forbidden or nearly so: its Kane energy 2|p|²/m is under 0.01 eV. The first transition at that point whose mean Kane energy is 1 eV or more lies 0.38 eV higher.", "Some polarisation reaches 1 per μm at 2.90 eV, but from 4.41 to 4.91 eV none does, and only at 5.09 eV do they all. The first polarisation lies along b and the last at 23° from a, 90° apart. In between, the strongest absorption falls back to 0.05 per μm, at 3.86 eV.", "Up to 10 eV, the mean ε₂, smoothed by 0.1 eV, has peaks of 14 at 3.2 eV, 3.9 at 6.0 eV, 1.2 at 8.3 eV and 1.9 at 9.3 eV.", "The mean indices, the absorption, its onsets and the efficiency are from n and k averaged over the three principal polarisations, whose permittivities are the eigenvalues of the complex tensor. The electronic permittivity is the mean of those eigenvalues in the static limit, and so needn't be the mean index squared.", "Sunlight (AM1.5G) offers 2.9 mA/cm² above the band gap of 2.83 eV, of which a film 500 nm thick on a mirror, with no reflection at its front, absorbs 2.2 by direct transitions. With only the radiative loss of a perfect absorber with that gap, a film's efficiency would be 5.0%.", "At photon energies where a polarisation has a negative ε₁ and an ε₂ under 0.05, it reflects light and hardly absorbs it, so its k counts as zero in the absorption, the onsets and the efficiency."]}, "run_times": {"this_property": ["HSE06 single point with band energies (48 atoms, 18 k-points, bands at 7 k-points): 34 s on 32 vCPUs (Intel Xeon).", "r²SCAN+rVV10 single point with independent-particle optics (48 atoms, 30 k-points, 265 bands, k·p interpolation between the k-points): 53 s on 16 vCPUs (Intel Xeon).", "r²SCAN+rVV10 single point with independent-particle optics (48 atoms, 30 k-points, 1 k-point for the optics, 67 empty bands): 43 s on 16 vCPUs (Intel Xeon).", "Together these used 44 vCPU-minutes."]}}